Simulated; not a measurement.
{"formula": "Rh2CrGa", "space_group": "I4/mmm", "property": "Bader charges", "method": {"name": "r²SCAN, with Bader's analysis of the density", "program": "our DFT code", "known_error": "In our tests on over 100 crystals, our DFT code's and VASP's mean charges of an element differed by 0.01 e in the median, and by about 0.3 e at most, in perchlorates, where our DFT code's match a calculation with all the electrons."}, "notes": ["A Bader charge is not an oxidation state: in a salt it's usually smaller, and in an alloy it also counts how the atoms share the space.", "Our own script averages the atoms' charges, and gives any maximum of the density on a bond between two like atoms of a non-metal or metalloid to those atoms.", "Electrons between the atoms, as in an electride, count as an atom's unless the density has a maximum there.", "The remaining notes are on the crystal's structure and ground state.", "r²SCAN can give a metal moments that are too large, or that the real one lacks, and can choose the wrong order."], "structure": {"cell": {"a": 4.076, "c": 6.538}, "sites": [["Rh", "4d", 0, 0.5, 0.25], ["Cr", "2a", 0, 0, 0], ["Ga", "2b", 0, 0, 0.5]], "relaxed_in": "r²SCAN", "starting_structure": "a calculated one from the Open Quantum Materials Database"}, "values": {"mean_charges_e": {"Rh": -0.74, "Cr": 0.98, "Ga": 0.49}, "mean_basin_volumes_Å3": {"Rh": 16.6, "Cr": 9.8, "Ga": 11.3}}, "ground_state": {"method": "r²SCAN", "program": "our DFT code", "energy_above_hull_meV_per_atom": 0, "magnetic_order": "antiferromagnetic"}, "run_times": {"this_property": ["Our DFT code, r²SCAN single point with Bader charges (8 atoms, 2,304 k-points, spin-polarised): 66 s on 16 vCPUs (AMD EPYC)."]}}